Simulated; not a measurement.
{"material": "ZnS₀.₅Te₀.₅/AlAs₀.₀₆₂₅P₀.₇₅Sb₀.₁₈₇₅ on Ge(110)", "family": "junctions between semiconductors of different families", "design": {"substrate": "Ge", "face": "110", "first": "ZnS0.5Te0.5", "second": "AlAs0.0625P0.75Sb0.1875"}, "junction": "ZnS₀.₅Te₀.₅/AlAs₀.₀₆₂₅P₀.₇₅Sb₀.₁₈₇₅ on Ge(110)", "substrate": "Ge", "face": "110", "method": "VASP. Each layer is strained to the substrate's lattice and relaxed in r²SCAN+rVV10. Its band edges are HSE06's, plus the shift that spin–orbit coupling gives the valence edge in r²SCAN. A superlattice of the two, relaxed in r²SCAN, lines them up. An alloy's conduction edge is the centre of its lowest unfolded valley. Its valence edge comes from the centre of its cell's three top levels, split again by the standard three-band formula, with its parents' calculated splitting under this strain and the cell's own strength of spin–orbit coupling.", "check_against_measurements": {"summary": "Against 14 measured junctions between families, the barrier for holes missed by 0.38 eV on average and by up to 0.75. Ten have germanium or its tin alloy as one side, six of them from one laboratory, and all ten steps came out too large in size. Only two join a III–V to a II–VI, and both came out about 0.2 eV too small. The other two, with silicon and copper chloride, came out 0.6 eV too small, and silicon-rich layers were left out of these rules after that was seen. Ten were measured on (001), where the offset depends on the interface's make-up, and all were calculated on (110). Barriers for electrons missed by 0.34 on average, their changes were no better than predicting none, and the gaps weren't scored.", "properties": {"barrier for holes": {"bar": "missed, with values 0.38 eV off on average against a bar of 0.34, though its error in a change is 0.17 where predicting no change has 0.49", "least_change_taken_as_resolved": "0.65 eV"}}, "failed": {"barrier for electrons": "an error in a change of 0.34 eV, against a bar of 0.17 and 0.33 for predicting no change"}}, "limits": "The atoms are at rest and the interfaces abrupt. Each layer is taken as coherent and uniform, whether or not it could be grown so. This method's gaps are mostly too small, by up to about 0.3 eV in cubic III–V compounds, 0.5 in cubic II–VI ones and 0.9 in ZnO, so it can close a narrow gap that is really open. Real interfaces between families mix and dope each other, which is left out. Against the centre of the top levels in cells of 256 atoms, in r²SCAN without spin–orbit coupling, an alloy's valence edge was mostly within 0.04 eV, but up to 0.12 too low in alloys of very unlike anions, whose highest, partly localised level lay up to 0.18 above it. The small cell also mixes the valleys, so the conduction edge can lie 0.3 eV above the cell's lowest level, and is then uncertain by about 0.1.", "definition": "A barrier is the step in energy that a carrier meets in passing from the first layer into the second, as the mean of the superlattice's two interfaces. For electrons it is the second layer's conduction edge less the first's, and for holes the first layer's valence edge less the second's.", "barriers_eV": {"HSE06": {"electrons": -0.434, "holes": -0.251}, "HSE06 with spin–orbit coupling": {"electrons": -0.434, "holes": -0.169}}, "alignment_as_calculated": "of type I, with both carriers in the second layer, though its smaller barrier is near enough to zero for the method's error to change the type", "first_layer": {"material": "ZnS0.5Te0.5", "cell": "one special quasirandom structure of 32 atoms", "unstrained_a_by_Vegards_law_A": 5.729, "mean_strain_in_plane_percent": -1.38, "strain_along_growth_axis_percent": 1.07, "mean_tensile_stress_in_plane_GPa": -1.5, "mean_bond_lengths_A": {"Zn–S": 2.352, "Zn–Te": 2.596}, "band_gap_eV": {"HSE06": 2.36, "HSE06 with spin–orbit coupling": 2.2}, "HSE06_valleys_above_conduction_edge_eV": {"Γ": [0.0], "L": [0.86, 0.86, 0.65, 0.66], "X": [0.85, 0.85, 0.66], "Δ": [0.94, 0.95, 0.74]}, "splitting_of_top_two_valence_bands_from_its_parents_under_this_strain_eV": 0.089, "small_cells_own_highest_level_above_the_valence_edge_eV": 0.13, "structure_before_relaxing": {"cell_A": [[7.99, 0.0, 0.0], [0.0, 11.3, 0.0], [0.0, 0.0, 8.17]], "symbols": ["Zn", "S", "Zn", "S", "Zn", "S", "Zn", "S", "Zn", "Te", "Zn", "S", "Zn", "S", "Zn", "Te", "Zn", "Te", "Zn", "S", "Zn", "S", "Zn", "Te", "Zn", "Te", "Zn", "Te", "Zn", "Te", "Zn", "Te"], "positions_A": [[0.0, 0.0, 1.021], [0.0, 1.412, 3.064], [1.998, 2.825, 3.064], [1.998, 4.238, 1.021], [0.0, 0.0, 5.106], [0.0, 1.412, 7.149], [1.998, 2.825, 7.149], [1.998, 4.238, 5.106], [0.0, 5.65, 1.021], [0.0, 7.062, 3.064], [1.998, 8.475, 3.064], [1.998, 9.888, 1.021], [0.0, 5.65, 5.106], [0.0, 7.062, 7.149], [1.998, 8.475, 7.149], [1.998, 9.888, 5.106], [3.995, 0.0, 1.021], [3.995, 1.412, 3.064], [5.993, 2.825, 3.064], [5.993, 4.238, 1.021], [3.995, 0.0, 5.106], [3.995, 1.412, 7.149], [5.993, 2.825, 7.149], [5.993, 4.238, 5.106], [3.995, 5.65, 1.021], [3.995, 7.062, 3.064], [5.993, 8.475, 3.064], [5.993, 9.888, 1.021], [3.995, 5.65, 5.106], [3.995, 7.062, 7.149], [5.993, 8.475, 7.149], [5.993, 9.888, 5.106]]}, "structure_after_relaxing": {"cell_A": [[7.99, 0.0, 0.0], [0.0, 11.3, 0.0], [0.0, 0.0, 8.189]], "symbols": ["Zn", "S", "Zn", "S", "Zn", "S", "Zn", "S", "Zn", "Te", "Zn", "S", "Zn", "S", "Zn", "Te", "Zn", "Te", "Zn", "S", "Zn", "S", "Zn", "Te", "Zn", "Te", "Zn", "Te", "Zn", "Te", "Zn", "Te"], "positions_A": [[0.136, 0.192, 1.01], [0.072, 1.493, 3.004], [1.86, 2.993, 3.054], [1.955, 4.14, 0.974], [0.024, 0.359, 5.1], [0.051, 1.481, 7.208], [1.97, 2.836, 7.188], [1.915, 4.111, 5.173], [0.022, 5.484, 0.885], [0.038, 6.965, 3.044], [1.98, 8.667, 2.866], [1.926, 9.979, 0.947], [0.156, 5.645, 5.304], [0.081, 6.951, 7.237], [1.848, 8.487, 7.326], [1.955, 9.947, 5.15], [3.815, 0.03, 0.849], [3.965, 1.478, 3.028], [6.177, 2.835, 2.882], [6.065, 4.132, 0.953], [3.976, 0.221, 5.324], [3.94, 1.523, 7.243], [6.015, 2.678, 7.308], [6.028, 4.138, 5.147], [4.014, 5.307, 1.003], [3.922, 6.948, 3.017], [5.966, 8.495, 3.099], [6.022, 9.96, 0.981], [3.79, 5.464, 5.128], [3.966, 6.971, 7.21], [6.195, 8.309, 7.179], [6.039, 9.983, 5.194]]}}, "second_layer": {"material": "AlAs0.0625P0.75Sb0.1875", "cell": "one special quasirandom structure of 32 atoms", "unstrained_a_by_Vegards_law_A": 5.608, "mean_strain_in_plane_percent": 0.75, "strain_along_growth_axis_percent": -0.52, "mean_tensile_stress_in_plane_GPa": 1.5, "mean_bond_lengths_A": {"Al–As": 2.461, "Al–P": 2.397, "Al–Sb": 2.602}, "band_gap_eV": {"HSE06": 1.674, "HSE06 with spin–orbit coupling": 1.597}, "HSE06_valleys_above_conduction_edge_eV": {"X": [0.06, 0.06, 0.0], "Δ": [0.18, 0.19, 0.15], "L": [0.99, 0.99, 1.09, 1.09], "Γ": [1.32]}, "splitting_of_top_two_valence_bands_from_its_parents_under_this_strain_eV": 0.064, "small_cells_own_highest_level_above_the_valence_edge_eV": 0.272, "structure_before_relaxing": {"cell_A": [[7.99, 0.0, 0.0], [0.0, 11.3, 0.0], [0.0, 0.0, 7.895]], "symbols": ["Al", "P", "Al", "As", "Al", "Sb", "Al", "P", "Al", "P", "Al", "P", "Al", "Sb", "Al", "P", "Al", "P", "Al", "P", "Al", "Sb", "Al", "P", "Al", "P", "Al", "P", "Al", "P", "Al", "P"], "positions_A": [[0.0, 0.0, 0.987], [0.0, 1.412, 2.961], [1.998, 2.825, 2.961], [1.998, 4.238, 0.987], [0.0, 0.0, 4.935], [0.0, 1.412, 6.909], [1.998, 2.825, 6.909], [1.998, 4.238, 4.935], [0.0, 5.65, 0.987], [0.0, 7.062, 2.961], [1.998, 8.475, 2.961], [1.998, 9.888, 0.987], [0.0, 5.65, 4.935], [0.0, 7.062, 6.909], [1.998, 8.475, 6.909], [1.998, 9.888, 4.935], [3.995, 0.0, 0.987], [3.995, 1.412, 2.961], [5.993, 2.825, 2.961], [5.993, 4.238, 0.987], [3.995, 0.0, 4.935], [3.995, 1.412, 6.909], [5.993, 2.825, 6.909], [5.993, 4.238, 4.935], [3.995, 5.65, 0.987], [3.995, 7.062, 2.961], [5.993, 8.475, 2.961], [5.993, 9.888, 0.987], [3.995, 5.65, 4.935], [3.995, 7.062, 6.909], [5.993, 8.475, 6.909], [5.993, 9.888, 4.935]]}, "structure_after_relaxing": {"cell_A": [[7.99, 0.0, 0.0], [0.0, 11.3, 0.0], [0.0, 0.0, 7.89]], "symbols": ["Al", "P", "Al", "As", "Al", "Sb", "Al", "P", "Al", "P", "Al", "P", "Al", "Sb", "Al", "P", "Al", "P", "Al", "P", "Al", "Sb", "Al", "P", "Al", "P", "Al", "P", "Al", "P", "Al", "P"], "positions_A": [[0.001, -0.12, 1.127], [-0.008, 1.396, 2.967], [2.017, 2.743, 2.997], [2.024, 4.282, 1.065], [-0.006, -0.129, 4.794], [-0.009, 1.405, 6.899], [1.997, 3.037, 6.853], [2.024, 4.286, 4.84], [-0.045, 5.601, 1.15], [-0.007, 7.086, 2.969], [2.006, 8.405, 2.959], [2.021, 9.848, 1.056], [-0.001, 5.567, 4.77], [-0.004, 7.074, 6.897], [2.133, 8.574, 6.905], [2.021, 9.848, 4.863], [3.995, -0.094, 1.151], [4.002, 1.405, 2.967], [5.971, 2.781, 2.963], [5.963, 4.281, 1.069], [4.001, -0.103, 4.77], [4.004, 1.403, 6.899], [5.993, 3.071, 6.904], [5.967, 4.283, 4.851], [4.036, 5.723, 1.016], [4.002, 7.083, 2.965], [5.985, 8.414, 2.966], [5.97, 9.85, 1.056], [3.999, 5.688, 4.895], [4.004, 7.079, 6.895], [5.861, 8.584, 6.899], [5.97, 9.849, 4.863]]}}, "superlattice_before_relaxing": {"cell_A": [[7.99, 0.0, 0.0], [0.0, 11.3, 0.0], [0.0, 0.0, 32.157]], "symbols": ["Zn", "S", "Zn", "S", "Zn", "S", "Zn", "S", "Zn", "Te", "Zn", "S", "Zn", "S", "Zn", "Te", "Zn", "Te", "Zn", "S", "Zn", "S", "Zn", "Te", "Zn", "Te", "Zn", "Te", "Zn", "Te", "Zn", "Te", "Zn", "S", "Zn", "S", "Zn", "S", "Zn", "S", "Zn", "Te", "Zn", "S", "Zn", "S", "Zn", "Te", "Zn", "Te", "Zn", "S", "Zn", "S", "Zn", "Te", "Zn", "Te", "Zn", "Te", "Zn", "Te", "Zn", "Te", "Al", "P", "Al", "As", "Al", "Sb", "Al", "P", "Al", "P", "Al", "P", "Al", "Sb", "Al", "P", "Al", "P", "Al", "P", "Al", "Sb", "Al", "P", "Al", "P", "Al", "P", "Al", "P", "Al", "P", "Al", "P", "Al", "As", "Al", "Sb", "Al", "P", "Al", "P", "Al", "P", "Al", "Sb", "Al", "P", "Al", "P", "Al", "P", "Al", "Sb", "Al", "P", "Al", "P", "Al", "P", "Al", "P", "Al", "P"], "positions_A": [[0.136, 0.192, 1.01], [0.072, 1.493, 3.004], [1.86, 2.993, 3.054], [1.955, 4.14, 0.974], [0.024, 0.359, 5.1], [0.051, 1.481, 7.208], [1.97, 2.836, 7.188], [1.915, 4.111, 5.173], [0.022, 5.484, 0.885], [0.038, 6.965, 3.044], [1.98, 8.667, 2.866], [1.926, 9.979, 0.947], [0.156, 5.645, 5.304], [0.081, 6.951, 7.237], [1.848, 8.487, 7.326], [1.955, 9.947, 5.15], [3.815, 0.03, 0.849], [3.965, 1.478, 3.028], [6.177, 2.835, 2.882], [6.065, 4.132, 0.953], [3.976, 0.221, 5.324], [3.94, 1.523, 7.243], [6.015, 2.678, 7.308], [6.028, 4.138, 5.147], [4.014, 5.307, 1.003], [3.922, 6.948, 3.017], [5.966, 8.495, 3.099], [6.022, 9.96, 0.981], [3.79, 5.464, 5.128], [3.966, 6.971, 7.21], [6.195, 8.309, 7.179], [6.039, 9.983, 5.194], [0.136, 0.192, 9.199], [0.072, 1.493, 11.193], [1.86, 2.993, 11.243], [1.955, 4.14, 9.163], [0.024, 0.359, 13.288], [0.051, 1.481, 15.397], [1.97, 2.836, 15.377], [1.915, 4.111, 13.362], [0.022, 5.484, 9.073], [0.038, 6.965, 11.233], [1.98, 8.667, 11.055], [1.926, 9.979, 9.135], [0.156, 5.645, 13.493], [0.081, 6.951, 15.426], [1.848, 8.487, 15.515], [1.955, 9.947, 13.338], [3.815, 0.03, 9.038], [3.965, 1.478, 11.217], [6.177, 2.835, 11.07], [6.065, 4.132, 9.141], [3.976, 0.221, 13.513], [3.94, 1.523, 15.431], [6.015, 2.678, 15.497], [6.028, 4.138, 13.336], [4.014, 5.307, 9.192], [3.922, 6.948, 11.206], [5.966, 8.495, 11.288], [6.022, 9.96, 9.17], [3.79, 5.464, 13.316], [3.966, 6.971, 15.398], [6.195, 8.309, 15.368], [6.039, 9.983, 13.383], [0.001, 11.18, 17.504], [7.982, 1.396, 19.344], [2.017, 2.743, 19.374], [2.024, 4.282, 17.442], [7.985, 11.171, 21.171], [7.981, 1.405, 23.277], [1.997, 3.037, 23.23], [2.024, 4.286, 21.217], [7.945, 5.601, 17.527], [7.983, 7.086, 19.346], [2.006, 8.405, 19.336], [2.021, 9.848, 17.433], [7.989, 5.567, 21.147], [7.986, 7.074, 23.274], [2.133, 8.574, 23.282], [2.021, 9.848, 21.24], [3.995, 11.206, 17.528], [4.002, 1.405, 19.344], [5.971, 2.781, 19.34], [5.963, 4.281, 17.446], [4.001, 11.197, 21.147], [4.004, 1.403, 23.277], [5.993, 3.071, 23.281], [5.967, 4.283, 21.228], [4.036, 5.723, 17.394], [4.002, 7.083, 19.342], [5.985, 8.414, 19.343], [5.97, 9.85, 17.433], [3.999, 5.688, 21.272], [4.004, 7.079, 23.272], [5.861, 8.584, 23.276], [5.97, 9.849, 21.24], [0.001, 11.18, 25.394], [7.982, 1.396, 27.234], [2.017, 2.743, 27.264], [2.024, 4.282, 25.332], [7.985, 11.171, 29.061], [7.981, 1.405, 31.167], [1.997, 3.037, 31.12], [2.024, 4.286, 29.107], [7.945, 5.601, 25.417], [7.983, 7.086, 27.236], [2.006, 8.405, 27.227], [2.021, 9.848, 25.323], [7.989, 5.567, 29.037], [7.986, 7.074, 31.164], [2.133, 8.574, 31.172], [2.021, 9.848, 29.131], [3.995, 11.206, 25.418], [4.002, 1.405, 27.234], [5.971, 2.781, 27.23], [5.963, 4.281, 25.336], [4.001, 11.197, 29.037], [4.004, 1.403, 31.167], [5.993, 3.071, 31.171], [5.967, 4.283, 29.118], [4.036, 5.723, 25.284], [4.002, 7.083, 27.232], [5.985, 8.414, 27.233], [5.97, 9.85, 25.323], [3.999, 5.688, 29.162], [4.004, 7.079, 31.162], [5.861, 8.584, 31.166], [5.97, 9.849, 29.13]]}, "superlattice_after_relaxing": {"cell_A": [[7.99, 0.0, 0.0], [0.0, 11.3, 0.0], [0.0, 0.0, 32.157]], "symbols": ["Zn", "S", "Zn", "S", "Zn", "S", "Zn", "S", "Zn", "Te", "Zn", "S", "Zn", "S", "Zn", "Te", "Zn", "Te", "Zn", "S", "Zn", "S", "Zn", "Te", "Zn", "Te", "Zn", "Te", "Zn", "Te", "Zn", "Te", "Zn", "S", "Zn", "S", "Zn", "S", "Zn", "S", "Zn", "Te", "Zn", "S", "Zn", "S", "Zn", "Te", "Zn", "Te", "Zn", "S", "Zn", "S", "Zn", "Te", "Zn", "Te", "Zn", "Te", "Zn", "Te", "Zn", "Te", "Al", "P", "Al", "As", "Al", "Sb", "Al", "P", "Al", "P", "Al", "P", "Al", "Sb", "Al", "P", "Al", "P", "Al", "P", "Al", "Sb", "Al", "P", "Al", "P", "Al", "P", "Al", "P", "Al", "P", "Al", "P", "Al", "As", "Al", "Sb", "Al", "P", "Al", "P", "Al", "P", "Al", "Sb", "Al", "P", "Al", "P", "Al", "P", "Al", "Sb", "Al", "P", "Al", "P", "Al", "P", "Al", "P", "Al", "P"], "positions_A": [[0.151, 0.072, 1.145], [0.049, 1.461, 3.068], [1.864, 2.944, 3.067], [2.015, 4.218, 0.985], [0.017, 0.327, 5.16], [0.049, 1.416, 7.275], [1.972, 2.768, 7.244], [1.911, 4.034, 5.221], [0.005, 5.479, 0.99], [0.05, 6.878, 3.183], [1.991, 8.552, 2.897], [1.982, 9.823, 0.936], [0.154, 5.56, 5.419], [0.073, 6.894, 7.318], [1.849, 8.427, 7.344], [1.946, 9.898, 5.163], [3.811, -0.029, 1.015], [3.951, 1.429, 3.142], [6.129, 2.795, 2.836], [5.976, 4.22, 0.93], [3.977, 0.15, 5.42], [3.941, 1.453, 7.326], [6.012, 2.614, 7.35], [6.036, 4.05, 5.165], [3.993, 5.631, 0.736], [3.926, 6.86, 3.018], [5.969, 8.373, 3.134], [5.988, 9.85, 1.025], [3.797, 5.365, 5.136], [3.964, 6.903, 7.212], [6.189, 8.256, 7.203], [6.043, 9.923, 5.205], [0.139, 0.115, 9.261], [0.066, 1.446, 11.232], [1.859, 2.942, 11.29], [1.957, 4.083, 9.208], [0.016, 0.289, 13.303], [0.013, 1.374, 15.455], [1.978, 2.782, 15.459], [1.912, 4.04, 13.417], [0.02, 5.422, 9.151], [0.047, 6.889, 11.312], [1.987, 8.591, 11.097], [1.932, 9.902, 9.174], [0.142, 5.581, 13.583], [0.024, 6.977, 15.494], [1.849, 8.517, 15.621], [1.95, 9.882, 13.367], [3.821, -0.044, 9.117], [3.956, 1.415, 11.288], [6.158, 2.775, 11.114], [6.059, 4.074, 9.182], [3.991, 0.121, 13.563], [3.984, 1.397, 15.515], [6.012, 2.727, 15.657], [6.034, 4.05, 13.401], [4.013, 5.26, 9.221], [3.923, 6.864, 11.268], [5.97, 8.406, 11.345], [6.025, 9.879, 9.226], [3.803, 5.382, 13.401], [3.996, 7.016, 15.42], [6.174, 8.504, 15.625], [6.054, 9.908, 13.435], [0.01, 11.33, 17.383], [7.988, 1.454, 19.292], [2.004, 2.793, 19.362], [1.978, 4.231, 17.39], [7.99, 11.207, 21.105], [7.985, 1.46, 23.21], [1.997, 3.1, 23.187], [2.03, 4.358, 21.182], [7.96, 5.641, 17.395], [7.986, 7.147, 19.215], [2.003, 8.493, 19.293], [1.979, 9.982, 17.424], [7.992, 5.636, 21.055], [7.992, 7.131, 23.197], [2.136, 8.633, 23.251], [2.03, 9.899, 21.213], [3.992, 11.288, 17.365], [4.009, 1.46, 19.231], [5.998, 2.832, 19.365], [6.027, 4.235, 17.455], [4.004, 11.255, 21.056], [4.005, 1.466, 23.194], [5.998, 3.13, 23.252], [5.969, 4.356, 21.219], [4.041, 5.534, 17.564], [4.007, 7.141, 19.317], [5.995, 8.506, 19.296], [6.019, 9.983, 17.421], [4.002, 5.768, 21.257], [4.006, 7.143, 23.246], [5.865, 8.64, 23.232], [5.969, 9.902, 21.208], [0.004, 11.247, 25.342], [7.981, 1.447, 27.199], [2.017, 2.787, 27.227], [2.023, 4.332, 25.297], [7.993, 11.242, 29.049], [8.014, 1.468, 31.175], [1.99, 3.113, 31.091], [2.021, 4.339, 29.061], [7.949, 5.659, 25.35], [7.982, 7.149, 27.169], [2.005, 8.468, 27.177], [2.021, 9.915, 25.281], [7.997, 5.622, 28.967], [8.006, 7.042, 31.139], [2.105, 8.576, 31.078], [2.018, 9.909, 29.091], [3.997, 11.271, 25.345], [4.006, 1.455, 27.174], [5.973, 2.835, 27.191], [5.967, 4.337, 25.301], [3.994, 11.271, 29.003], [3.972, 1.479, 31.132], [6.0, 3.063, 31.083], [5.968, 4.34, 29.071], [4.035, 5.774, 25.234], [4.005, 7.15, 27.156], [5.988, 8.485, 27.151], [5.975, 9.921, 25.256], [3.984, 5.732, 29.058], [3.96, 7.087, 31.033], [5.863, 8.472, 30.931], [5.973, 9.917, 29.049]]}, "run_times": ["r²SCAN+rVV10 relaxation of a strained layer in VASP, 2 runs (32 atoms): 882 to 2,080 s each on 16 vCPUs (AMD EPYC, Intel Xeon).", "r²SCAN and HSE06 levels of a strained layer in VASP, 2 runs (32 atoms): 487 to 1,336 s each on 16 vCPUs (AMD EPYC).", "r²SCAN levels of a strained layer, without and with spin–orbit coupling, in VASP, 2 runs (32 atoms): 411 to 569 s each on 16 vCPUs (AMD EPYC).", "r²SCAN relaxation of the superlattice in VASP (128 atoms): 3,334 s on 60 vCPUs (AMD EPYC)."]}